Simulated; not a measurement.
{"property": "adsorption energy", "adsorbate": "EtI", "adsorbate_name": "iodoethane", "adsorbate_formula": "C2H5I", "surface": "bare Ru(0001)", "series": ["Adsorption of ethyl compounds, EtX, on bare Ru(0001), changing the head group X", "Adsorption of EtI on the close-packed faces of bare metals, changing the metal", "Adsorption of EtI on the metals, nitrides and oxides that meet in selective deposition, changing the surface", "Adsorption of EtI on Ru(0001), changing how the surface is ended"], "definition": "The energy of the slab with one adsorbate, less those of the relaxed clean slab and the free adsorbate, so that a negative one means binding. It has no zero-point, thermal or spin–orbit term.", "method": "Plane-wave PAW DFT, with a dipole correction and Gaussian smearing of 0.2 eV, extrapolated to none. r²SCAN+rVV10 relaxed the slabs at a cutoff of 570 eV with a shifted 2×2 mesh, and their energies are single points with a shifted 3×3 mesh. rev-vdW-DF2 and vdW-DF2 each relaxed the lowest structure and its references again, with no search of its own (so a looser form may be lower in it) and with the slab scaled to its own lattice, at 510 eV (570 for vdW-DF2). The free adsorbate is in a box, at Γ with 0.01 eV of smearing. The DFT code's cutoffs are the middle of a smooth edge, and its single points have its search for lower electronic states. The slab's runs have no spin.", "slab": "The slab was cut from the bulk crystal, with 4 atomic layers. The lowest 2 are held at the bulk's places. Its cell has 64 Ru, and one adsorbate on one side, which is 0.99 per nm².", "search": "The learned potential PET-MAD with D3 and another learned potential proposed poses from 240 starts and 48 further moves. DFT took a few steps in 10 trials, and went on to relax 5. The search was for the whole molecule, and didn't look for its reactions, whose products may lie much lower. Starts were put in contact, so a barrier may lie between the gas and a structure here.", "known_errors": "Against 16 measured energies of NH₃ and small organic molecules on Cu, Ag, Au and Pt, r²SCAN+rVV10 failed our check. It missed them by 0.22 eV on average (31% of their mean), always binding too strongly, and changes between like cases by 0.22 eV (42%). The other methods' errors in the energies were 11% in rev-vdW-DF2, 34% in vdW-DF2 and 55% in RPBE (4 cases). Against the RPA on its own structures, on Cu, Ru, Mo and TiN, r²SCAN+rVV10 bound molecules more strongly by 0.42 eV on average (44%, in 38 cases), and atoms and radicals by 0.45 eV (12%, in 17). rev-vdW-DF2 did so by 21% and 13%. In 70 random cases, two searches that were at least as thorough as this one differed by over 0.05 eV in five (by up to 1.2 eV, or about 50%), and in a sixth only one of them found a minimum with the molecule whole. So a lower structure is missed in a few per cent or more. In 25 cases, 1.3 to 2 times the area moved the energy by 0.02 eV on average (1%), and 0.19 at most. On ten metallic faces two more held layers moved CO's and O's energies by 0.06 eV on average (2%), and by 0.13 at most.", "adsorption_energy_eV": {"r²SCAN+rVV10": -1.62, "rev-vdW-DF2": -1.44, "vdW-DF2": -0.81}, "agreement": "The 3 functionals agree on the sign. They span 0.81 eV, or 50% of r²SCAN+rVV10's value.", "lower_product_from_another_start": {"about": "So in r²SCAN+rVV10 the whole adsorbate is at best metastable. The barrier to this wasn't calculated and may be high, and other products may lie lower.", "binding": "It is split into C2H5 (bonded to the surface's Ru) and I (bonded to the surface's Ru). Within the adsorbate 1 I–C bond opened.", "energy_from_the_same_zero_eV": {"r²SCAN+rVV10": -3.33, "rev-vdW-DF2": -2.96, "vdW-DF2": -1.93}}, "log10_of_the_desorption_rate_per_s": {"about": "Only an estimate, which takes the binding energy for the barrier. Its prefactor of 1e16 per second is assumed, and could be off by two or three powers of ten. Each 0.1 eV of error in the energy is about another, and r²SCAN+rVV10 mostly binds too strongly, so the true rate is probably higher, and may lie outside the range. A reaction may come first.", "150 °C": {"r²SCAN+rVV10": -3, "range_over_the_functionals": [-3, 6]}, "300 °C": {"r²SCAN+rVV10": 2, "range_over_the_functionals": [2, 9]}}, "in_r²SCAN+rVV10": {"geometry": {"about": "A bond here is a distance within 0.4 Å of the sum of two covalent radii, or 0.3 Å with H.", "binding": "Its I is bonded to 3 Ru of the surface, in a hollow with an atom of the next layer beneath it.", "bonds_to_the_surface": {"adsorbate I (which had bonds to 1 C) to surface Ru": {"ang": [2.68, 2.7, 3.24], "bond_index_ICOBI": [0.33, 0.32, 0.08]}}, "height_of_its_lowest_I_over_the_outermost_Ru_ang": 2.34, "its_most_changed_bonds_free_and_adsorbed_ang": {"I–C": [[2.167, 2.259]], "C–C": [[1.508, 1.498]], "C–H": [[1.089, 1.097], [1.086, 1.094], [1.086, 1.089], [1.089, 1.091]]}, "largest_move_in_the_slab_but_for_H_ang": {"Ru": 0.05}, "shortest_distance_to_its_periodic_images_ang": 7.29}, "parts_of_the_energy_eV": {"straining_the_slab": 0.07, "straining_the_adsorbate": 0.04, "joining_the_two_in_those_shapes": -1.73}, "rVV10's_term_within_the_whole_eV": -0.5, "bader_charges_e": {"net_on_the_adsorbate's_atoms": 0.11, "at_its_closest_bonds_before_and_after": {"adsorbate I (which had bonds to 1 C)": [-0.04, 0.1], "surface Ru": [-0.06, -0.04]}}, "dipole_of_the_free_adsorbate_debye": 2.11, "work_function_clean_and_covered_eV": [5.15, 4.03], "d_band_centre_of_the_clean_site_from_the_fermi_level_eV": {"Ru": -1.59}, "structure": {"about": "In Å, from the slab's nearest atom, with z along the outward normal.", "cell_ang": [[10.788, 0.0, 0.0], [-5.394, 9.343, 0.0], [0.0, 0.0, 27.0]], "adsorbate": ["C 0.29 -2.15 3.64", "C -1.15 -1.85 3.35", "I -1.34 0.15 2.31", "H 0.37 -3.15 4.07", "H 0.73 -1.43 4.33", "H 0.89 -2.15 2.71", "H -1.78 -1.72 4.23", "H -1.62 -2.52 2.63"], "nearest_atoms_of_the_slab": ["Ru 0.00 0.00 0.00", "Ru -1.37 -2.39 -0.05", "Ru -2.73 0.00 0.01", "Ru 1.34 -2.35 -0.03", "Ru -1.37 2.38 -0.03", "Ru -2.72 -4.68 -0.03", "Ru -4.08 -2.36 -0.04", "Ru -0.01 -4.68 -0.03", "Ru 2.70 -0.01 -0.03", "Ru 2.68 -4.68 -0.03"]}}, "as_the_other_functionals_relaxed_it": {"rev-vdW-DF2": {"lattice_longer_by_percent": 0.5, "bond_from_its_I_to_Ru_ang": 2.69}, "vdW-DF2": {"lattice_longer_by_percent": 3.6, "binding": "Its I is bonded to 2 Ru of the surface.", "bond_from_its_I_to_Ru_ang": 2.87}}, "orbital_levels_from_the_vacuum_eV": {"about": "An empty level within 1.2 eV of the vacuum is left out.", "r²SCAN+rVV10": {"free_adsorbate": {"highest_filled": -6.31, "lowest_empty": -1.49}}}, "runs_below": "They are those on the slab with its adsorbate, and any that ran out of memory. The references' had like inputs, and are left out with their warnings. The first steps were stopped after six on purpose, which the DFT code can call a failure.", "run_times": ["relaxations with a learned potential, and not DFT (72 atoms): 23 s on one shared H100.", "search for poses with the learned potential PET-MAD-S 1.6.0 and D3 (72 atoms): 776 s on 16 vCPUs (AMD EPYC).", "r²SCAN+rVV10 first steps from several poses in the DFT code, 3 runs (72 atoms): 670 to 1,325 s each on 8 vCPUs (AMD EPYC, Intel Xeon).", "r²SCAN+rVV10 relaxation, 4 runs (72 atoms): 203 to 713 s each on 8 vCPUs (AMD EPYC).", "r²SCAN+rVV10 single point, 2 runs (72 atoms): 335 to 511 s each on 8 vCPUs (AMD EPYC).", "rev-vdW-DF2 relaxation, 2 runs (72 atoms): 197 to 220 s each on 8 vCPUs (AMD EPYC, Intel Xeon).", "rev-vdW-DF2 single point, 2 runs (72 atoms): 87 to 114 s each on 8 vCPUs (AMD EPYC).", "vdW-DF2 relaxation, 2 runs (72 atoms): 188 to 206 s each on 8 vCPUs (AMD EPYC).", "vdW-DF2 single point, 2 runs (72 atoms): 98 s each on 8 vCPUs (AMD EPYC)."]}